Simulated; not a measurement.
{"formula": "Sr3Pd3Cu2", "space_group": "Cmcm", "property": "electric field gradients and quadrupole couplings", "method": {"name": "r²SCAN", "program": "our DFT code", "known_error": "In our tests on 74 crystals, 83 quadrupole couplings of various elements lay typically 10% from the measured ones, and within 25% four times in five, though small ones can be far off."}, "notes": ["The gradients are for atoms at rest. Vzz is the tensor's principal value of largest size. A coupling is the size of eQVzz/h, for the isotope's tabulated quadrupole moment Q (Stone, IAEA, INDC(NDS)-0833, 2021). A site's number counts its element's sites in the structure's order."], "caution": "Some of these results are doubtful; see the notes after them.", "structure": {"cell": {"a": 4.445, "b": 10.929, "c": 15.022}, "sites": [["Sr", "4c", 0, 0.1237, 0.25], ["Sr", "8f", 0, 0.4079, 0.1035], ["Pd", "4c", 0, 0.8197, 0.25], ["Pd", "8f", 0, 0.1201, 0.0394], ["Cu", "8f", 0, 0.2921, 0.5958]], "relaxed_in": "r²SCAN", "starting_structure": "a calculated one from the Alexandria database"}, "values": {"sites": {"Sr1": {"Vzz_1e21_V_per_m2": -4.09, "asymmetry": 0.05, "isotope": "87Sr", "quadrupole_coupling_size_MHz": 30.2, "highest_NQR_line_MHz": 5.02}, "Sr2": {"Vzz_1e21_V_per_m2": 3.42, "asymmetry": 0.62, "isotope": "87Sr", "quadrupole_coupling_size_MHz": 25.2, "highest_NQR_line_MHz": 4.07}, "Pd1": {"Vzz_1e21_V_per_m2": 7.39, "asymmetry": 0.94, "isotope": "105Pd", "quadrupole_coupling_size_MHz": 118, "highest_NQR_line_MHz": 31.5}, "Pd2": {"Vzz_1e21_V_per_m2": 3.94, "asymmetry": 0.67, "isotope": "105Pd", "quadrupole_coupling_size_MHz": 62.9, "highest_NQR_line_MHz": 17.6}, "Cu": {"Vzz_1e21_V_per_m2": 1.99, "asymmetry": 0.11, "Vzz_axis": "at 76° to its shortest bond (to Pd)", "isotope": "63Cu", "quadrupole_coupling_size_MHz": 10.6, "highest_NQR_line_MHz": 5.31}}}, "ground_state": {"method": "r²SCAN", "program": "our DFT code", "energy_above_hull_meV_per_atom": 64, "magnetic_order": "none"}, "notes_on_the_results": {"notes": ["Among the atoms of Cu, Vzz lies along 2 different directions.", "By Löwdin's projections, Cu's d orbitals hold 9.78 electrons, and dxy + dx²−y² − (dxz + dyz)/2 − dz² is −0.01, with z along the axis of Vzz. These counts move charge from anions to cations, so they compare only between sites with like neighbours, and to about 0.03 electron. A positive imbalance makes Vzz more positive, but uneven p orbitals, which aren't counted, often outweigh it.", "The gradient at Pd1 and Pd2 is what is left of large parts that cancel. In our repeats of gradients over 0.3 × 10²¹ V/m² that passed our other checks, our DFT code's and VASP's sizes differed by over a quarter at 3 of 36 sites of Pd and 12 of 55 of Pt.", "At Sr1, Sr2, Pd1 and Pd2, a coarser mesh of k-points may change the gradient by up to a quarter, or by 0.04 × 10²¹ V/m² where it is small.", "Where the asymmetry is near 1, Vzz's sign and axis say little."]}, "run_times": {"this_property": ["Our DFT code, r²SCAN single point with electric field gradients, 2 runs (16 atoms): 25 s (288 k-points) and 30 s (480 k-points) on 16 vCPUs (Intel Xeon).", "Our DFT code, r²SCAN single point (16 atoms, 288 k-points): 53 s on 16 vCPUs (Intel Xeon).", "Together these used 29 vCPU-minutes."]}}